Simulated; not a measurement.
{"material": "amorphous In₆₄Zn₂₂Sn₁₄ oxide", "nominal_atomic_percent": {"In": 26.02, "O": 59.35, "Sn": 5.69, "Zn": 8.94}, "how_its_cells_were_made": "The learned potential PET-MAD-S 1.6 cooled 6 melts of about 100 atoms (starting temperature 3200 to 3400 K) at 70 to 230 K/ps, with its pressure corrected to DFT's, to 45% of their starting temperature, and then to 300 K in a few ps. VASP, in r²SCAN+rVV10 without spin, then relaxed each glass's atoms and volume at 0 K. Springs kept the hot anions from pairing. So fast a quench leaves more disorder than a real glass has, and the composition may really crystallise or unmix.", "cell": "Number 1 of 6. One cell's values scatter about the glass's.", "atoms_in_the_cell": {"In": 26, "O": 60, "Sn": 6, "Zn": 9}, "structure": {"method": "A learned potential's quench, last relaxed in r²SCAN+rVV10 by our DFT code.", "cubic_cell_side_angstrom": 11.009, "positions_angstrom": {"In": [[8.16, 5.44, 9.21], [1.19, 9.69, 2.29], [1.29, 1.03, 4.93], [9.92, 7.22, 6.93], [8.66, 1.01, 5.29], [10.91, 8.8, 9.98], [2.88, 3.62, 10.74], [8.03, 9.53, 8.4], [6.97, 4.1, 5.97], [4.09, 4.98, 8.14], [4.94, 8.67, 8.35], [5.27, 8.7, 2.49], [7.09, 7.42, 6.08], [10.36, 6.72, 2.06], [0.28, 5.49, 9.78], [10.71, 0.27, 7.74], [9.4, 0.02, 1.27], [3.41, 9.43, 5.12], [8.14, 8.99, 3.45], [7.08, 5.78, 3.15], [2.35, 10.85, 10.33], [4.14, 1.05, 8.02], [1.12, 5.24, 5.03], [9.65, 3.46, 3.56], [6.08, 10.99, 10.85], [2.85, 6.55, 2.28]], "O": [[8.98, 3.08, 5.51], [6.97, 9.58, 1.62], [6.43, 7.74, 4.01], [7.69, 3.81, 7.96], [8.06, 7.22, 8.02], [6.46, 9.23, 9.81], [9.54, 4.48, 10.41], [2.78, 5.58, 6.52], [4.03, 10.81, 0.65], [5.57, 5.89, 6.83], [3.59, 10.15, 8.79], [1.72, 9.04, 0.3], [4.28, 7.73, 0.99], [10.76, 2.4, 8.45], [8.02, 5.74, 5.2], [0.48, 10.76, 9.53], [10.08, 9.08, 7.96], [1.72, 0.98, 6.95], [7.29, 10.69, 4.51], [4.66, 10.4, 3.54], [0.74, 3.57, 6.19], [2.7, 5.7, 0.39], [5.92, 1.07, 9.08], [8.37, 7.21, 2.18], [2.37, 0.69, 2.96], [6.04, 1.44, 1.32], [1.26, 7.36, 8.99], [0.66, 7.24, 5.79], [4.85, 2.11, 3.78], [4.79, 4.32, 10.03], [1.13, 7.61, 2.68], [8.99, 1.46, 2.99], [6.99, 6.44, 10.67], [5.24, 5.37, 1.95], [0.77, 3.23, 0.39], [2.68, 1.82, 9.55], [7.99, 4.06, 2.5], [1.51, 9.86, 4.49], [10.75, 5.22, 3.43], [3.8, 7.69, 3.88], [3.26, 2.8, 1.65], [8.57, 0.48, 7.6], [0.62, 2.59, 3.69], [4.2, 0.11, 6.1], [9.04, 8.4, 5.31], [3.71, 3.02, 7.34], [10.06, 9.58, 2.74], [4.23, 6.92, 9.32], [8.64, 1.56, 0.1], [2.91, 5.14, 3.85], [5.53, 4.8, 4.48], [9.04, 9.51, 10.71], [10.5, 0.13, 5.59], [3.74, 8.02, 6.58], [10.16, 5.43, 7.93], [6.61, 1.97, 6.12], [6.42, 9.17, 6.98], [1.96, 4.49, 8.99], [10.54, 6.99, 0.03], [0.51, 0.4, 1.17]], "Sn": [[5.08, 6.04, 0.05], [4.22, 6.19, 5.25], [1.7, 2.83, 7.82], [1.27, 2.1, 1.91], [5.65, 0.7, 4.93], [4.27, 1.03, 2.19]], "Zn": [[10.8, 9.14, 4.97], [9.88, 3.67, 7.14], [7.66, 2.41, 1.62], [10.06, 2.63, 10.34], [2.01, 7.3, 7.26], [7.35, 1.91, 8.18], [2.63, 7.54, 10.44], [7.73, 8.16, 0.32], [4.42, 3.93, 3.08]]}}, "density": {"method": "The volume that VASP's r²SCAN+rVV10 gave after the learned potential's quench.", "known_error": "It was 4% from the measured density (root mean square) in 45 oxide glasses and dense films.", "g_per_cm3": 6.53}, "thermal_conductivity": {"method": "Calculated by the harmonic theory of Allen and Feldman, in r²SCAN+rVV10 without spin, by our plane-wave PAW DFT code. That relaxed the cell's atoms again at its volume, to 0.003 eV/Å, and found its force constants by perturbation theory, at 500 eV and Γ. They were interpolated to 4×4×4 wavevectors, with the long-ranged forces of the Born charges. A mode's diffusivity sums its couplings to the others by the heat flux, and we gave that sum's delta function a Gaussian's standard deviation of 0.98 meV, which is four spacings of the lower half of the modes. The modes have Bose–Einstein statistics, and the structure is frozen at every temperature. Anharmonicity, the long free paths of sound waves, any electrons' heat and a film's interfaces are left out.", "known_error": "It usually reads low, and it failed its check on films. For about 55 bulk oxide glasses at room temperature, it gave a median 0.8 of the measured value, and 0.65 to 1.1 for eight in ten. About a quarter of those were measured as diffusivities, which we multiplied by our own heat capacities. For 19 oxide and nitride films the median was 0.8 too, but that range was 0.5 to 1.6, and it predicted the changes between one laboratory's films no better than assuming none. In–Zn and In–Ga–Zn oxides read 0.45 to 0.75, and no oxide of Hf or Zr could be checked. Other temperatures are nearly unchecked, and the cold values can be much lower still, as Si₃N₄'s was at 100 K.", "at_300_k_w_per_m_k": 0.767, "along_x_y_and_z_at_300_k_w_per_m_k": [0.766, 0.772, 0.763], "by_temperature_w_per_m_k": {"100 K": 0.437, "150 K": 0.57, "200 K": 0.662, "250 K": 0.724, "300 K": 0.767, "400 K": 0.818, "500 K": 0.845, "600 K": 0.861}}, "dielectric_response": {"method": "Perturbation theory in r²SCAN+rVV10 by our DFT code, on a shifted 2×2×2 mesh, with the ions' part from the harmonic modes at Γ. One soft mode can dominate that part in a cell.", "known_error": "These weren't themselves checked against measurements. In 356 oxide cells both constants were a median 2% above those of a method in VASP, whose static constant erred by about 25% against measured oxides. That one was 1.6 to 1.8 times too high for five of nine films with much La or Zr, and only 0.4 to 0.6 of the four highest measured constants, those of Nb₂O₅, SrTa₂O₆, LaLuO₃ and a bismuth borate.", "electronic_dielectric_constant": 4.43, "static_dielectric_constant": 15.2, "mean_born_charges_e": {"In": 3.23, "O": -2.11, "Sn": 3.82, "Zn": 2.19}}, "notes_on_the_results": {"remarks": ["3 of the 6 melts showed Bragg peaks at first, and ended amorphous only when cooled again, faster."]}, "run_times": ["r²SCAN+rVV10 relaxation, perturbation theory with a field and Allen–Feldman sums in our DFT code (101 atoms): 747 s on 16 vCPUs (AMD EPYC)."]}